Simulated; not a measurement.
{"formula": "LiCe2HO3", "space_group": "Immm", "property": "magnetic ordering temperature, exchange couplings and magnons", "method": {"name": "r²SCAN fit to collinear orders' energies, with a classical Monte Carlo", "program": "The DFT code and UppASD 6.0.2", "known_error": "Our tests had too few crystals with such spins to give its error."}, "notes": ["These values belong to the calculated collinear order, which may well not be the real one, and another order would have others.", "The Curie–Weiss temperature is much rougher than an ordering temperature, and can have the wrong sign where couplings compete.", "With the same couplings, quantum spins S would have mean-field and Curie–Weiss temperatures (S + 1)/S times as large as these classical ones.", "The remaining notes are on the crystal's structure and ground state.", "r²SCAN leaves the 4f electron of trivalent Ce at the Fermi level, which can make an insulator a metal. A partly filled 4f shell has several states in r²SCAN, and a calculation can end in one that is up to 0.1 eV per atom above the lowest.", "Beside the open 4f shell of trivalent Ce, Eu or Yb, the gap in r²SCAN usually opens at the 4f levels, and was 4 to 8 times too narrow in our tests on five oxides.", "r²SCAN can choose the wrong magnetic order, or give one to a crystal that really has none."], "caution": "Some of these results are doubtful; see the notes after them.", "structure": {"cell": {"a": 3.505, "b": 3.734, "c": 12.737}, "sites": [["Li", "2a", 0, 0, 0], ["Ce", "4i", 0, 0, 0.363], ["O", "2d", 0.5, 0, 0.5], ["O", "4i", 0, 0, 0.1771], ["H", "2b", 0, 0.5, 0.5]], "relaxed_in": "r²SCAN", "starting_structure": "a calculated one from the Materials Project"}, "values": {"curie_temperature_K": null}, "ground_state": {"method": "r²SCAN", "program": "dft", "energy_above_hull_meV_per_atom": 1, "magnetic_order": "ferromagnetic", "kind_of_order_is_decided_in_this_method": false}, "notes_on_the_results": {"notes": ["The fit is too poor for any of the figures below to be given as a value. Such a misfit comes from couplings of more than two spins, from orbitals that are filled differently in different orders, or from longer couplings than could be fitted.", "The couplings are from the energies of collinear orders, with the relaxed crystal held. 25 runs were made, in cells of up to 28 atoms, of which 1 is left out, for moments that changed their sizes or directions. The k-meshes have 120 to 480 points. The order's distortion, which is averaged out of the structure, is left out of these runs too. It lowers the calculated order, so the model can understate that order's stability and its ordering temperature.", "They are fitted to E = −Σ J e·e over pairs of unit vectors, so a positive J favours parallel spins. There are 7 couplings, out to 5.1 Å, which take in those of longer bonds. Of the couplings, 6 are too small to tell from none, and taken as none. The fit misses the energies by 24 meV per spin, where those energies span 130 meV per spin. The spins are Ce 1.0 μB, by the orders' net moments. In this method it is a metal, whose couplings can reach much further than these cells show, so the fit is rougher than an insulator's. Spin–orbit coupling is left out, and the functional describes the f moments of Ce badly, so what follows may be far from the truth.", "The chief couplings in meV, each with the first atom's number of such neighbours: Ce–Ce +10.8 (2 at 4.95 Å).", "All of one atom's couplings add up to: Ce +21.6 meV.", "In the model this order is stable against every small turn, so no spiral, canting or other order lies lower.", "In a classical Monte Carlo (UppASD) it orders at 2.1 K, against 83 K in mean field. Its couplings of over a twentieth of the strongest join the spins only into chains. The Monte Carlo's figure then rests on what little holds the order together, and on the shape of the sample that was simulated, so it isn't given as a value. Whether and where the real crystal orders would also depend on quantum fluctuations and on the anisotropy, which is left out. The Curie–Weiss temperature is +83 K.", "Magnons, by UppASD's linear spin-wave theory without anisotropy: their band is 87 meV wide, and some spins twist almost freely, at least in one direction, so no stiffness is given for the long waves. The higher magnons would be broadened by the electrons' spin flips.", "The remaining notes are on the crystal's structure and ground state.", "The magnetic order is undecided, since the lowest states are too close to rank with confidence.", "A distortion to a lower symmetry shifts atoms by up to 0.06 Å, which is averaged out in the structure that is given."]}, "run_times": {"this_property": ["r²SCAN single point, 2 runs (7 atoms, 480 k-points, spin-polarised): 97 s to 1.7 min each on 4 vCPUs (AMD EPYC).", "r²SCAN single point, 23 runs (spin-polarised): from 25 s (14 atoms, 240 k-points) to 24 min (28 atoms, 144 k-points) on 16 vCPUs (AMD EPYC), summing to 1.7 h.", "r²SCAN single point, with its SCF unconverged (28 atoms, 120 k-points, spin-polarised): 3.3 min on 16 vCPUs (AMD EPYC).", "UppASD, classical Heisenberg Monte Carlo temperature scan with the model's ground state and spin waves (8 spins and 8 couplings per cell, supercells of some thousands of spins): 29 s on 16 vCPUs (Intel Xeon).", "Together these used 28 vCPU-hours."]}}